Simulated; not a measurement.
{"formula": "BaUI6", "space_group": "Cc", "property": "refractive index and optical absorption", "method": {"name": "r²SCAN+rVV10 by independent particles, moved to HSE06's gap, without excitons, local fields, phonons or spin–orbit coupling", "program": "dft", "known_error": "We have no test on magnets, and in our tests on 54 other crystals with direct gaps over 1.2 eV, it missed the refractive index measured below the gap by 3% on average."}, "notes": ["Spin–orbit coupling, which is left out, splits a partly filled f shell, and may change the gap and this spectrum markedly.", "The onsets share the error of HSE06's gap. We have no test on such magnets, and in our tests on four magnetic dioxides of actinides HSE06 missed the measured gap by 0.3 eV on average.", "Coordinates of k are in the reciprocal axes of the conventional cell.", "The remaining notes are on the crystal's structure and ground state.", "A partly filled 5f shell has several states in r²SCAN, and a calculation can end in one that is up to 0.1 eV per atom above the lowest, with another gap and another ranking of the magnetic orders.", "The ground state's moments on uranium are the spins alone, without the orbital moments that spin–orbit coupling brings. The real moments on uranium, and their order, may be quite different, or they may vanish.", "r²SCAN puts the filled 5f levels of uranium too high and the empty ones too low, so the real gap may be much wider than r²SCAN's, as it was by 1.5 to 2 eV in our tests of three dioxides.", "With spin–orbit coupling a gap in r²SCAN+rVV10 is usually too narrow, so it needn't be nearer the real one than the gap without.", "r²SCAN+rVV10 can choose the wrong magnetic order, or give one to a crystal that really has none."], "caution": "Some of these results are doubtful; see the notes after them.", "structure": {"cell": {"a": 8.289, "b": 13.731, "c": 13.499, "beta": 102.4}, "sites": [["Ba", "4a", 0, 0.078, 0], ["U", "4a", 0.0277, 0.4174, 0.0713], ["I", "4a", 0.0802, 0.4114, 0.4431], ["I", "4a", 0.1848, 0.2891, 0.935], ["I", "4a", 0.1951, 0.1201, 0.433], ["I", "4a", 0.3766, 0.4421, 0.2054], ["I", "4a", 0.3652, 0.0607, 0.1838], ["I", "4a", 0.4428, 0.2538, 0.6857]], "relaxed_in": "r²SCAN+rVV10", "starting_structure": "a calculated one from the Materials Project"}, "values": {"refractive_index_at_long_wavelengths": 1.99, "electronic_permittivity": 3.95, "refractive_index_at_589_nm": 2.07, "refractive_index_at_589_nm_by_polarisation": {"at 38° from c": 2.06, "at 26° from a": 2.07, "along b": 2.09}, "birefringence_at_long_wavelengths": 0.029, "birefringence_at_589_nm": 0.034, "abbe_number": null, "onset_of_direct_absorption_at_1_per_μm_eV": 2.55, "onset_above_band_gap_eV": 0.09, "onset_of_direct_absorption_at_10_per_μm_eV": 4.01, "direct_absorption_at_589_nm_per_μm": 0, "efficiency_of_an_ideal_solar_cell_0.5_μm_thick_by_direct_absorption_percent": 7.4}, "ground_state": {"method": "r²SCAN+rVV10", "program": "dft", "energy_above_hull_meV_per_atom": 26, "magnetic_order": "ferromagnetic", "kind_of_order_is_decided_in_this_method": false}, "notes_on_the_results": {"notes": ["Every transition is moved up by 1.55 eV, which makes the least direct gap 2.50 eV, as in HSE06. The band gap in HSE06 is 2.46 eV, and without a phonon or the flip of a spin nothing is absorbed between the two.", "The transition across r²SCAN+rVV10's least direct gap, at a point near k = (0, 0.94, 0.25), is forbidden or nearly so: its Kane energy 2|p|²/m is under 0.01 eV. No transition at that point up to 3.0 eV higher has a mean Kane energy of 1 eV.", "The polarisations' onsets lie close together: their spread, from where one reaches 1 per μm to where all do, is 0.04 eV.", "Up to 9 eV, the mean ε₂, smoothed by 0.1 eV, has peaks of 0.32 at 2.7 eV, 2.7 at 4.6 eV, 4.2 at 6.1 eV and 5.6 at 8.5 eV.", "The mean index rises by 0.1372 from 656 to 486 nm, for an Abbe number of 7.8, which doesn't count, since the crystal absorbs at or near those wavelengths.", "Sunlight (AM1.5G) offers 6.7 mA/cm² above the band gap of 2.46 eV, of which a film 500 nm thick on a mirror, with no reflection at its front, absorbs 3.8. With only the radiative loss of a perfect absorber with that gap, a film's efficiency would be 7.4%. That is as uncertain as the absorption near the edge.", "The shift exceeds the gap that it corrects, so the strength of the absorption near the edge is uncertain. Where that absorption is strong, the index is uncertain too, even at long wavelengths. In a magnet one shift for all transitions is crude, and those within an ion's own shell, which colour many such crystals, are missing. With uranium, spin–orbit coupling could lower the edge by anything from almost nothing to about 1.2 eV, and no value from this spectrum is corrected for that. If p, d or f levels of uranium and I form a band edge, spin–orbit coupling mixes them, which can brighten a weak or forbidden transition, though not one that parity forbids. r²SCAN+rVV10 misplaces the f levels of uranium, so the transitions from or to them are unreliable.", "The remaining notes are on the crystal's structure and ground state.", "The crystal's relaxation moved far from the starting structure.", "The crystal's strongest bonds, judged by their lengths, formed layers before its relaxation, and now form a three-dimensional network.", "The magnetic order is undecided, since the lowest states are too close to rank with confidence."]}, "run_times": {"this_property": ["HSE06 single point with band energies, 2 runs (16 atoms, 12 k-points, bands at 5 k-points, spin-polarised): 30 to 38 min each on 32 vCPUs (AMD EPYC).", "PBEsol+U single point, 2 runs (16 atoms, 4 k-points, spin-polarised): 28 s to 8.1 min each on 4 vCPUs (AMD EPYC).", "PBEsol+U search for the lowest filling of the orbitals (16 atoms, 4 k-points, spin-polarised, light settings): 7.6 min on 4 vCPUs (AMD EPYC).", "r²SCAN+rVV10 single point with independent-particle optics, with its SCF unconverged (16 atoms, 72 k-points, 156 empty bands, spin-polarised): 22 min on 16 vCPUs (AMD EPYC).", "r²SCAN+rVV10 single point with independent-particle optics (16 atoms, 72 k-points, 156 empty bands, k·p interpolation between the k-points, spin-polarised): 35 min on 32 vCPUs (Intel Xeon).", "r²SCAN+rVV10 single point with independent-particle optics (16 atoms, 72 k-points, 1 k-point for the optics, 65 empty bands, spin-polarised): 34 min on 16 vCPUs (AMD EPYC).", "Together these used 71 vCPU-hours."]}}